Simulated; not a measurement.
{"formula": "Hf5Te4", "space_group": "I4/m", "property": "dilute substitutional solute", "of": {"solute": "Al"}, "method": {"name": "r²SCAN supercell, relaxed in a fixed cell and corrected for its strain", "program": "dft", "known_error": "In pure non-magnetic metals, plain r²SCAN missed 22 measured heats of solution by 0.13 eV on average and up to 0.5, 32 changes of volume by 0.6 Å³ and up to 3.8, with transition metals' the worst, and 18 bindings with a vacancy by 0.07 eV and up to 0.2, and all three heats at saturation were 0.3 to 0.7 eV too high; no compound was checked."}, "notes": ["One atom of Al took the place of one of Te or Hf in a supercell of 54 atoms that repeats every 10.7 Å, and the atoms were relaxed in the fixed cell. Each of three unlike sites was calculated.", "An element's sites are numbered in the order in which the structure lists them.", "The values leave out spin–orbit coupling."], "values": {"replaces": "Te", "heat_of_solution_from_its_element_eV": 0.78, "chemical_potential_of_the_replaced_atom_for_that_heat_from_its_element_eV": -1.36, "heat_of_solution_at_saturation_eV": 1.48, "change_of_volume_Å3_per_solute_atom": -2.3}, "structure": {"cell": {"a": 10.708, "c": 3.802}, "sites": [["Hf", "2a", 0, 0, 0], ["Hf", "8h", 0.3106, 0.3691, 0], ["Te", "8h", 0.0524, 0.2836, 0]], "relaxed_in": "r²SCAN", "starting_structure": "a calculated one from the Materials Project"}, "ground_state": {"method": "r²SCAN", "program": "dft", "energy_above_hull_meV_per_atom": 27, "magnetic_order": "none"}, "notes_on_the_results": {"notes": ["Its heat of solution on Te is 0.78 eV, counted from fcc Al (space group Fm-3m). By these energies the host lies above a mixture of other phases, and so can't grow in equilibrium. The conditions that those would set stand in for its growth, with a chemical potential, counted from the element at 0 K, of −1.36 eV for Te. The heat would be 0.85 eV on Hf1 and 1.42 eV on Hf2. At saturation the heat on Te is 1.48 eV, with chemical potentials, counted from the elements at 0 K, of −0.70 eV for Al and −1.36 eV for Te, in equilibrium with solid Hf₃Te₂ from the Materials Project, solid HfTe₂ from the Materials Project and solid Hf₄Al₃ from the Materials Project. The higher the heat at saturation, the less dissolves. The host lies 27 meV per atom above its competing phases of other formulas, and is taken as level with them for the chemical potentials, which is a convention: setting them by the host and some of those phases could move a heat by many times that much.", "With the Al on Te, relaxing moves the nearest atoms: 6 Hf by 0.04 Å inwards on average. The Al ends 0.13 Å off the site, and as nearest neighbours has 6 Hf at 2.77 to 2.94 Å. By the cell's stress and the host's bulk modulus, each atom of Al would shrink the crystal by 2.3 Å³, or 9% of a mean atom's volume. This state has no moments, and no run started with one on the solute.", "On Hf1 the Al would change the volume by −4.9 Å³, and has 8 Hf at 2.98 Å and 4 Te at 3.35 Å. On Hf2 it would change the volume by −0.1 Å³, and has 5 Te at 2.80 to 3.27 Å and 5 Hf at 2.97 to 3.23 Å.", "No site between the atoms was calculated. Each cell was relaxed again after the Al had been pushed 0.3 Å off its place, so that no symmetry could hold it. That gained no more than 0.02 eV. A lower form may still have been missed. Zero-point motion and the entropy of vibrations are left out."]}, "run_times": {"this_property": ["Choice of a supercell: 3 s on 16 vCPUs (AMD EPYC).", "r²SCAN single point (9 atoms, 648 k-points): 7 s on 16 vCPUs (AMD EPYC).", "r²SCAN single point, 5 runs: from 13 s (9 atoms, 648 k-points) to 4.6 min (54 atoms, 108 k-points) on 16 vCPUs (AMD EPYC), summing to 11 min.", "r²SCAN relaxation in a fixed cell, 9 runs (54 atoms, 3×3×3 k-mesh): from 45 s (5 steps) to 5.4 min (7 steps) on 16 vCPUs (AMD EPYC), summing to 25 min.", "Together these used 9.7 vCPU-hours.", "Its runs, timed or not, include those on the perfect crystal, but not any shared ones behind its elements' energies and its competing phases."]}}